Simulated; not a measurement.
{"formula": "Cs2SO4", "space_group": "Pnma", "property": "point defect", "of": {"defect": "Na on Cs's site", "site": ["Cs", "4c", 0.0121, 0.25, 0.1982]}, "method": {"name": "HSE06 supercell at one k-point, with the atoms held where r²SCAN left them after a search in PBEsol, and corrected for its size", "program": "VASP 6.6.1, with our DFT code for the band gap and the permittivities, and pydefect 0.10.1 for the correction", "known_error": "This sort of defect wasn't checked systematically, but donors' levels deeper than 0.1 eV were 0.3 eV from measured ones on average, and anion vacancies' 0.5 eV; it binds localised holes less deeply than our study in r²SCAN, by up to 2 eV in the widest gaps."}, "notes": ["An electron that might trap itself beside it wasn't sought.", "The remaining notes are on the crystal's structure and ground state.", "The gap in r²SCAN is typically 20 to 30% too narrow, by our tests."], "caution": "Some of these results are doubtful; see the notes after them.", "values": {"stable_charges": null, "transition_levels": null}, "structure": {"cell": {"a": 8.279, "b": 6.259, "c": 10.962}, "sites": [["Cs", "4c", 0.0121, 0.25, 0.1982], ["Cs", "4c", 0.3264, 0.25, 0.9086], ["S", "4c", 0.2587, 0.25, 0.5828], ["O", "4c", 0.2026, 0.25, 0.4536], ["O", "4c", 0.4376, 0.25, 0.5881], ["O", "8d", 0.1949, 0.056, 0.6448]], "relaxed_in": "r²SCAN", "starting_structure": "a measured one from the Crystallography Open Database"}, "ground_state": {"method": "r²SCAN", "program": "our DFT code", "energy_above_hull_meV_per_atom": 0, "magnetic_order": "none"}, "notes_on_the_results": {"notes": ["Charges from +2 to −2 were calculated, in a supercell of 56 atoms whose images lie 10.4 Å apart. There, at one mean-value k-point, away from Γ, VASP relaxed 20 defect structures with PBEsol, and then, with r²SCAN, the best at each charge that the defect held. A relaxation stops, often at its first step in the second functional, once it is predicted to gain under 4 meV more in the first or 8 meV in the second, and that gain is counted. One that runs out of steps may have up to 50 meV left. The size correction (after Kumagai and Oba) uses a static permittivity of 6.4 to 7.0 by axis. Of two sites it is on the one that is lowest at a charge of 0, by 0.21 eV in PBEsol. Its other charges were started only there, and on another site its levels may differ.", "VASP then ran HSE06 on four of the defect's structures and on the perfect cell, with the atoms held. Those are the states that were stable in r²SCAN or might become so, and the hybrid hasn't tested any other charge. The valence-band top is the perfect cell's highest level, moved by r²SCAN's step from its k-point to the true top, and the gap of 7.0 eV is HSE06's by our DFT code.", "Its levels in HSE06 aren't settled, since the study in r²SCAN, with self-interaction taken out, traps a hole on it, and the hybrid binds it less than that study does, and by under 0.6 eV if at all, on a structure from that study.", "Counting from the valence-band top, the study from r²SCAN's energies, in the same gap, has (+1/0) at 1.14 eV; (0/−1) at 6.63 eV. That study's energy at a charge of +1 isn't plain r²SCAN's, whose self-interaction tends to spread a carrier. The trapped hole's energy is taken from its orbital, as calculated in the same structure without that carrier.", "These further numbers aren't settled. By HSE06's own states, at +1, 0, −1 and −2, (+1/0) lies 0.00 eV above the valence-band top, and (0/−1) lies 0.40 eV below the conduction-band bottom.", "The remaining notes are on the crystal's structure and ground state.", "Learned potentials relaxed some other structures of this formula and put them higher, and DFT didn't calculate them, so one may still be lower."]}, "run_times": {"this_property": ["Our DFT code, r²SCAN single point (28 atoms, 24 k-points): 21 s on 4 vCPUs (Intel Xeon).", "Our DFT code, HSE06 single point with band energies (28 atoms, 12 k-points, bands at 1 k-point): 99 s on 16 vCPUs (Intel Xeon).", "Our DFT code, r²SCAN single point with band energies (28 atoms, 54 k-points, bands at 4 k-points): 9 s on 16 vCPUs (AMD EPYC).", "Our DFT code, r²SCAN DFPT Γ-point phonons, permittivity and Born charges with their ground state (28 atoms, 24 k-points, further k-points of its own for the field's response): 76 s on 16 vCPUs (AMD EPYC).", "pydefect, finite-size charge corrections, 36 runs: 2 to 4 s each on 4 vCPUs, summing to 97 s.", "Its runs, timed or not, include those on the perfect crystal, and the semilocal search for the defect's structures."]}}